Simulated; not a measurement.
{"formula": "Rb2(HTe)(SeH)", "space_group": "Pm", "property": "refractive index and optical absorption", "method": {"name": "r²SCAN+rVV10 by independent particles, moved to HSE06's gap, without excitons, local fields, phonons or spin–orbit coupling", "program": "dft", "known_error": "In our tests on 54 crystals with direct gaps over 1.2 eV, it missed the refractive index measured below the gap by 3% on average, while Abbe numbers were about a quarter too high, and absorption near the edge was often only half the measured."}, "notes": ["If p, d or f levels of Te form a band edge, spin–orbit coupling mixes them, which can shrink the spread between polarisations.", "The onsets share the error of HSE06's gap. In our tests on 150 semiconductors to which it gave 1 to 4 eV, HSE06 missed the measured gap by 0.3 eV on average, and was up to about 1 eV too narrow in ionic ones.", "The remaining notes are on the crystal's structure and ground state.", "The gap in r²SCAN+rVV10 is typically 20 to 30% too narrow, by our tests.", "With spin–orbit coupling a gap in r²SCAN+rVV10 is usually too narrow, so it needn't be nearer the real one than the gap without."], "caution": "Some of these results are doubtful; see the notes after them.", "values": {"refractive_index_at_long_wavelengths": 1.81, "electronic_permittivity": 3.28, "refractive_index_at_589_nm": 1.88, "birefringence_at_long_wavelengths": 0.019, "birefringence_at_589_nm": 0.007, "abbe_number": 16, "onset_of_direct_absorption_at_1_per_μm_eV": 3.52, "onset_above_band_gap_eV": 0.02, "onset_of_direct_absorption_at_10_per_μm_eV": 4.16, "direct_absorption_at_589_nm_per_μm": 0, "efficiency_of_an_ideal_solar_cell_0.5_μm_thick_by_direct_absorption_percent": 1.2}, "structure": {"cell": {"a": 4.759, "b": 5.523, "c": 7.292, "beta": 103.93}, "sites": [["Rb", "1a", 0, 0, 0], ["Rb", "1b", 0.5075, 0.5, 0.5025], ["H", "1a", 0.692, 0, 0.3435], ["H", "1b", 0.7689, 0.5, 0.1359], ["Te", "1a", 1.0095, 0, 0.5026], ["Se", "1b", 0.4901, 0.5, 0.9943]], "relaxed_in": "r²SCAN+rVV10", "starting_structure": "a calculated one from the Open Quantum Materials Database"}, "ground_state": {"method": "r²SCAN+rVV10", "program": "dft", "energy_above_hull_meV_per_atom": 43, "magnetic_order": "none"}, "notes_on_the_results": {"notes": ["Every transition is moved up by 0.51 eV, which makes the least direct gap 3.49 eV, as in HSE06. That is also its band gap.", "The transition across r²SCAN+rVV10's least direct gap, at Γ, is allowed: its Kane energy 2|p|²/m is 3.85 eV, as a mean over polarisations. That is summed over the 2 transitions within about 0.03 eV of the lowest.", "Some polarisation reaches 1 per μm at 3.50 eV, and at 3.89 eV all of them do, a spread of 0.38 eV. The first polarisation lies at 32° from c and the last at 47° from a, 89° apart.", "Up to 10 eV, the mean ε₂, smoothed by 0.1 eV, has peaks of 3.0 at 4.7 eV and 5.9 at 7.9 eV.", "Spin–orbit coupling, which is left out, narrows the least direct gap by 0.23 eV, and may move the onsets by as much."]}, "run_times": {"this_property": ["HSE06 single point with band energies (6 atoms, 48 k-points, bands at 5 k-points): 16 s on 16 vCPUs (AMD EPYC).", "r²SCAN+rVV10 single point with independent-particle optics (6 atoms, 90 k-points, 45-point k-mesh for the optics, 59 bands, k·p interpolation between the k-points): 29 s on 4 vCPUs (Intel Xeon).", "r²SCAN+rVV10 single point with independent-particle optics (6 atoms, 90 k-points, 1 k-point for the optics, 15 empty bands): 24 s on 4 vCPUs (Intel Xeon).", "Together these used 7.8 vCPU-minutes."]}}